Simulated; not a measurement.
{"formula": "Ba2ZnO3", "space_group": "C2/c", "property": "point defect", "of": {"defect": "O vacancy", "site": ["O", "4e", 0, 0.003, 0.25]}, "method": {"name": "HSE06 supercell at one k-point, with the atoms held where r²SCAN left them after a search in PBEsol, and corrected for its size", "program": "VASP 6.6.1, with our DFT code for the band gap and the permittivities, and pydefect 0.10.1 for the correction", "known_error": "Seven anion vacancies' levels were 0.5 eV from measured ones on average."}, "notes": ["The remaining notes are on the crystal's structure and ground state.", "The gap in r²SCAN is typically 20 to 30% too narrow, by our tests."], "caution": "Some of these results are doubtful; see the notes after them.", "structure": {"cell": {"a": 5.849, "b": 11.374, "c": 12.585, "beta": 93.29}, "sites": [["Ba", "8f", 0.2336, 0.2051, 0.3474], ["Ba", "8f", 0.2409, 0.1037, 0.925], ["Zn", "8f", 0.2294, 0.4983, 0.8362], ["O", "4e", 0, 0.003, 0.25], ["O", "4e", 0, 0.4063, 0.25], ["O", "8f", 0.1818, 0.3297, 0.8669], ["O", "8f", 0.2271, 0.0985, 0.5352]], "relaxed_in": "r²SCAN", "starting_structure": "a measured one from the Crystallography Open Database"}, "values": {"host_band_gap_eV": 4.41, "stable_charges": [2, 1, 0], "further_charges_may_be_stable": true, "transition_levels": [{"charges": "+2/+1", "above_valence_band_eV": 2.18, "below_conduction_band_eV": 2.23}, {"charges": "+1/0", "above_valence_band_eV": 2.35, "below_conduction_band_eV": 2.06}]}, "ground_state": {"method": "r²SCAN", "program": "our DFT code", "energy_above_hull_meV_per_atom": 0, "magnetic_order": "none"}, "notes_on_the_results": {"notes": ["Charges from +2 to 0 were calculated, in a supercell of 72 atoms whose images lie 10.5 Å apart. There, at one mean-value k-point, away from Γ, VASP relaxed nine defect structures with PBEsol, and then, with r²SCAN, the best at each charge that the defect held. A relaxation stops, often at its first step in the second functional, once it is predicted to gain under 4 meV more in the first or 8 meV in the second, and that gain is counted. One that runs out of steps may have up to 50 meV left. The size correction (after Kumagai and Oba) uses a static permittivity of 17 to 22 by axis. Of three sites it is on the one that is lowest at a charge of +2, by 0.02 and 0.21 eV in PBEsol. Its other charges were started only there, and on another site its levels may differ. Of the four sites that O has, only three were calculated.", "VASP then ran HSE06 on three of the defect's structures and on the perfect cell, with the atoms held. Those are the states that were stable in r²SCAN or might become so, and the hybrid hasn't tested any other charge. The valence-band top is the perfect cell's highest level, moved by r²SCAN's step from its k-point to the true top, and the gap of 4.4 eV is HSE06's by our DFT code.", "As the Fermi level rises through the gap, the defect's charge goes from +2 to +1, then 0. (+2/+1) lies 2.18 eV above the valence-band top and 2.23 eV below the conduction-band bottom. (+1/0) lies 2.35 eV above the valence-band top and 2.06 eV below the conduction-band bottom. No negative state was found to be stable in the gap.", "Counting from the valence-band top, the study from r²SCAN's energies, in the same gap, has (+2/+1) at 2.19 eV; (+1/0) at 2.38 eV.", "At a charge of +2, its 2 nearest Zn (at first 1.97 Å away) move about 0.2 Å outwards. At a charge of +1, with one unpaired electron and 62% of the atoms' spin on two Zn and four O, its 2 nearest Zn (at first 1.97 Å away) move about 0.05 Å inwards. At a charge of 0, its 2 nearest Zn (at first 1.97 Å away) move about 0.45 Å inwards.", "No run was made at a negative charge, since the search stops where PBEsol shows no level of the defect's own for more electrons, so such a state isn't ruled out.", "The charge +1 is stable by only 0.08 eV, which is within this method's error, so it may not be stable at all. HSE06 often makes so wide a gap too narrow, by a few tenths of an eV or, in the widest, by over 2 eV, so levels may lie further from one edge or both than is given, and one just inside the true gap may be missed."]}, "run_times": {"this_property": ["Our DFT code, r²SCAN single point (24 atoms, 24 k-points): 13 s on 4 vCPUs (AMD EPYC).", "Our DFT code, HSE06 single point with band energies (24 atoms, 20 k-points, bands at 1 k-point): 2.6 min on 16 vCPUs (AMD EPYC).", "Our DFT code, r²SCAN single point with band energies (24 atoms, 50 k-points, bands at 4 k-points): 10 s on 16 vCPUs (AMD EPYC).", "Our DFT code, r²SCAN DFPT Γ-point phonons, permittivity and Born charges with their ground state (24 atoms, 24 k-points, further k-points of its own for the field's response): 72 s on 16 vCPUs (AMD EPYC).", "pydefect, finite-size charge corrections, 10 runs: 2 to 3 s each on 4 vCPUs, summing to 26 s.", "Its runs, timed or not, include those on the perfect crystal, and the semilocal search for the defect's structures."]}}